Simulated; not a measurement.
{"formula": "Cu2O", "space_group": "Fd-3m", "property": "Seebeck coefficient against doping and temperature", "of": {"carriers": "holes"}, "method": {"name": "Boltzmann equation at a constant relaxation time, on HSE06's bands with spin–orbit coupling, as our own script fitted them to its levels and r²SCAN's", "program": "The DFT code and BoltzTraP2 26.3.1"}, "notes": ["BoltzTraP2 interpolated the bands from 30 k-points that symmetry leaves distinct, and misses further points near the edges by about 1 meV.", "Each mass is that of one parabolic band with as many holes and the same conductivity or Seebeck coefficient.", "While one sign of carrier conducts, the coefficient depends on how the relaxation time changes with energy, and not on its length. The second set of values has scattering in proportion to the density of states, which in doped crystals missed measurements by more, nearly always falling short, and sometimes had the wrong sign.", "Doping only moves the Fermi level in the static crystal's bands, which is crude at 10²¹ per cm³. Phonon drag and polarons are left out, and whether the crystal can be so doped or so heated isn't calculated.", "The remaining notes are on the crystal's structure and ground state.", "r²SCAN binds monovalent Cu in oxides too weakly against divalent Cu and the metal, by about 0.1 eV for each Cu atom in our test against measurement. So it makes Cu₂O unstable against CuO and Cu, though the real one is stable.", "r²SCAN puts Cu's and Ag's filled d levels too high, so such a compound's gap is typically 0.8 to 1.5 eV too narrow, and can close."], "caution": "Some of these results are doubtful; see the notes after them.", "structure": {"origin_choice": 2, "cell": {"a": 8.374}, "sites": [["Cu", "16c", 0, 0, 0], ["O", "8a", 0.125, 0.125, 0.125]], "relaxed_in": "r²SCAN", "starting_structure": "a calculated one from the Open Quantum Materials Database"}, "values": {"net_doping_per_cm3": [1e+18, 1e+19, 1e+20, 1e+21], "seebeck_coefficient_microvolt_per_K": {"300 K": [537, 340, 162, 78], "600 K": [663, 466, 278, 139], "900 K": [747, 549, 355, 187]}, "seebeck_coefficient_with_scattering_by_density_of_states_microvolt_per_K": {"300 K": [477, 282, 107, 21], "600 K": [572, 374, 185, 54], "900 K": [638, 440, 247, 92]}, "conductivity_over_relaxation_time_1e18_per_ohm_m_s": {"300 K": [0.019, 0.19, 1.9, 17], "600 K": [0.018, 0.18, 1.8, 16], "900 K": [0.017, 0.17, 1.6, 15]}, "fermi_level_below_the_valence_band_top_eV": {"300 K": [-0.1, -0.03, 0.04, 0.2], "600 K": [-0.25, -0.13, -0.01, 0.17], "900 K": [-0.45, -0.27, -0.08, 0.14]}, "conductivity_mass_in_electron_masses": {"300 K": [1.4, 1.5, 1.5, 1.7], "600 K": [1.6, 1.6, 1.6, 1.7], "900 K": [1.7, 1.7, 1.7, 1.8]}, "seebeck_mass_in_electron_masses": {"300 K": [1.4, 1.4, 1.5, 2.7], "600 K": [1.9, 1.9, 2.0, 2.7], "900 K": [2.4, 2.4, 2.4, 2.9]}, "highest_power_factor_over_relaxation_time_1e10_W_per_m_K2_s": {"300 K": 10, "600 K": 31, "900 K": 54}, "doping_at_that_power_factor_per_cm3": {"300 K": 1e+21, "600 K": 1e+21, "900 K": 1e+21}, "seebeck_coefficient_at_that_power_factor_microvolt_per_K": {"300 K": 78, "600 K": 139, "900 K": 187}, "with_a_coefficient_of_at_least_100_microvolt_per_K": {"highest_power_factor_over_relaxation_time_1e10_W_per_m_K2_s": {"300 K": 6.3}, "doping_at_that_power_factor_per_cm3": {"300 K": 4e+20}, "seebeck_coefficient_at_that_power_factor_microvolt_per_K": {"300 K": 101}}, "gap_of_these_bands_eV": 2.55}, "ground_state": {"method": "r²SCAN", "program": "dft", "energy_above_hull_meV_per_atom": 241, "magnetic_order": "none"}, "notes_on_the_results": {"notes": ["The bands are r²SCAN's, corrected by a fit to HSE06's own levels at 31 k-points. Near the edges the fit misses a point that is left out of it by about 4 meV, on average.", "The bands have a gap of 2.55 eV, against a gap of 1.20 eV in r²SCAN with spin–orbit coupling.", "Within 0.3 eV of their top, the valence bands have maxima at Γ (one valley) and at Γ (one valley, shared by 2 bands, 0.15 eV lower).", "The highest power factor is sought among the dopings of 10¹⁷ to 10²¹ per cm³ that give the coefficient the carriers' own sign, and leave the Fermi level within 0.5 eV of the gap. At 300, 600 and 900 K it is still rising at one of those limits. At 300 K its coefficient is under 100 μV/K in size, so the carriers' own conduction of heat would leave a poor thermoelectric.", "The remaining notes are on the crystal's structure and ground state.", "Another structure of this formula, a measured one (COD 9007497) in space group Pn-3m, lies 215 meV per atom below the crystal."], "on_the_method": {"known_error": "In our only tests with gaps over 1 eV in r²SCAN, on three oxides and TiCoSb, whose gaps reach 2.2 eV, it fell short of all 14 measured coefficients, typically by a third."}}, "run_times": {"this_property": ["r²SCAN+SOC single point with band energies, 3 runs (6 atoms, 4×4×4 k-mesh): from 11 s (bands at 4 k-points) to 18 s (bands at 34 k-points) on 4 vCPUs (AMD EPYC), summing to 45 s.", "Gaussian-process model of a hybrid's correction to the bands, 3 runs: 1 s each on 4 vCPUs (AMD EPYC), summing to 3 s.", "HSE06+SOC single point with band energies, 2 runs (6 atoms, 3×3×3 k-mesh, light settings): 37 s (bands at 2 k-points) and 85 s (bands at 25 k-points) on 16 vCPUs (AMD EPYC).", "BoltzTraP2, band interpolation and Boltzmann transport (6 atoms, 4 bands, 30 irreducible k-points): 4 s on 4 vCPUs (AMD EPYC).", "BoltzTraP2, band interpolation and search for valleys (6 atoms, 4 bands, 30 irreducible k-points): 3 s on 4 vCPUs (AMD EPYC).", "Together these used 36 vCPU-minutes."]}}